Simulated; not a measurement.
{"material": "a (100) superlattice of rutile TiO₂ and ZrO₂, with 3 and 1 planes of cations in turn, stress-free", "wanted": "its permittivity, soft modes and gap, as a capacitor's dielectric", "series": ["a (100) superlattice of rutile TiO₂ and another oxide, with 3 and 1 planes of cations in turn, stress-free: that oxide changes", "a (hkl) superlattice of rutile TiO₂ and ZrO₂, with 3 and 1 planes of cations in turn, stress-free: the layers' plane changes", "a (100) superlattice of rutile TiO₂ and ZrO₂, stress-free: the number of planes of each changes"], "method": "Plane-wave PAW DFT in VASP 6.6.1 (a patched build, r10), at 0 K and without spin, in a neutral periodic cell, Ti₁₂Zr₄O₃₂. It has a cutoff of 600 eV, mostly the GW potentials, a correction for Pulay stress, and 8 k-points, moved a quarter of a step off Γ. The learned potential PET-MAD searched for distortions from 34 shaken starts, and PBEsol relaxed its lowest 3 minima and went on from the lowest. Each functional relaxed the atoms and the lattice itself, and went on downhill wherever a vibration at Γ was unstable, alone or with a strain, whose stiffness was taken from the learned potential. So only distortions with this cell's period were tried. Force constants are by central differences: along all 141 directions in PBEsol, and along the soft and polar ones (17 in r²SCAN+rVV10 and 17 in the LDA) in the others, with PBEsol's between the rest. Optical permittivities and Born charges are by perturbation theory, which VASP doesn't have for meta-GGAs. So each permittivity that is labelled r²SCAN+rVV10 has that functional's structure and forces, but PBEsol's optical part and Born charges on that structure. For fields of 1 MV/cm, the atoms are relaxed at fixed strain under the field's forces on their zero-field Born charges, with the symmetry that the field leaves. Gaps are on a finer mesh through Γ. A hybrid's is for the r²SCAN+rVV10 structure, as PBEsol's gap there plus the hybrid's change from it on a coarse mesh. The dielectric-dependent hybrid is PBE0 with its share of exact exchange set to 1 over PBEsol's mean optical permittivity there.", "definitions": "Permittivities are relative and at fixed strain, for one domain with classical ions at 0 K, and have no part from moving walls, hopping defects or carriers. a, b and c are the conventional axes of the ideal rutile structure, as this cell deforms them. Where it shears them, values along a, b and c are along the three perpendicular directions that lie nearest to them. A mean is a third of the trace. A numerical range is for every force constant being 0.1 eV/Å² stiffer or softer, and a permittivity is given as over a value where a direction that carries a dipole is too flat to resolve. The permittivity between two fields is the change in electric displacement over the change in field, each applied to the relaxed cell. An axis's soft mode is the lowest transverse vibration that gives at least a tenth of the ions' permittivity along it, or else the one that gives most. Where several give about a tenth, a slight change in the forces can change which that is. A negative frequency is an imaginary one. A polar distortion is one that allows a polarisation which the ions on their ideal sites wouldn't, and may be only a dopant's off-centring. Shifts are from the nearest ideal sites, less the anions' mean shift. Their polarisation has no part from the electrons, and includes that of the atoms that move around a dopant or vacancy, which isn't ferroelectricity. Space groups hold within 0.012 Å, and coordinations are Hoppe's effective ones. A cell's framework is the bonds of the cations on Ti's sites, up to 1.3 times each one's mean length. The cell counts as its phase while it keeps most of the ideal framework's bonds, gains few others, and keeps roughly its shape, so it may be tilted, distorted, or rebuilt around a dopant.", "known_errors": ["Against measurements, where the first method is judged by marks that were set beforehand. In these checks alone, a cell with any polar distortion counts as having a 1/ε of 0, since none of the measured crystals is ferroelectric.", "1/ε of rutile, anatase, SnO₂ and GeO₂ at room temperature, in r²SCAN+rVV10, PBEsol and the LDA: 7 values are off by a mean 27%, 31% and 21%, or with signs −23%, −31% and −19% (mark 20%). That misses.", "1/ε of rutile, titanates and BaZrO₃ under 50 K, in r²SCAN+rVV10, PBEsol and the LDA: 6 values are off by a mean 32%, 49% and 31%, or with signs −27%, −49% and −2.7% (mark 20%). That misses.", "1/ε between undoped oxides or their axes, in r²SCAN+rVV10, PBEsol and the LDA: 20 changes are off by 23%, 24% and 26% of their mean size (mark 50%); the sign is right in 20, 20 and 20 of 20 (mark 80%). That passes. Scored again afterwards, with each polar cell's own permittivity: 20 changes are off by 24%, 26% and 26% of their mean size; the sign is right in 20, 19 and 20 of 20.", "SrTiO₃'s permittivity between ±1 MV/cm at room temperature, from a fit that is probably extrapolated, and which of two directions in rutile a field lowers more, in r²SCAN+rVV10, PBEsol and the LDA: 1 value is off by 39%, 54% and 17%, or with signs 39%, 54% and 17% (mark 30%); the sign is right in 1, 1 and 1 of 1 (mark 100%). That misses.", "Undoped oxides' soft modes at room temperature, in r²SCAN+rVV10, PBEsol and the LDA: 11 values are off by a mean 17%, 27% and 15%, or with signs −14%, −27% and −9% (mark 15%). That misses.", "Undoped oxides' lattice constants at room temperature, in r²SCAN+rVV10, PBEsol and the LDA: 12 values are off by a mean 0.2%, 0.3% and 1.2%, or with signs −0.2%, −0.3% and −1.2% (mark 0.5%). That passes.", "Undoped oxides' optical permittivity, which for the first method is PBEsol's on its structure, in r²SCAN+rVV10, PBEsol and the LDA: 7 values are off by a mean 15%, 16% and 15%, or with signs 15%, 16% and 15% (mark 10%). That misses.", "Undoped oxides' gaps, mostly optical ones, in HSE06, the dielectric-dependent hybrid, r²SCAN+rVV10, PBEsol and the LDA: 18 values are off by a mean 8%, 6%, 29%, 42% and 40%, or with signs −2.6%, 3.0%, −29%, −42% and −40% (mark 10%); 11 changes are off by 38%, 20%, 38%, 48% and 43% of their mean size (mark 50%); the sign is right in 10, 11, 10, 9 and 10 of 11 (mark 80%). That passes.", "No superlattice has a check against measurements.", "Undoped rutile TiO₂ is much too soft here. Its permittivity in r²SCAN+rVV10 is about 270 along a and 440 along c, against a measured 90 and 167 at room temperature, and 115 and 251 at 4 K (Samara and Peercy). So it probably turns polar too readily with strain or dopants. In PBEsol even the stress-free crystal distorts, by its vibration at (½, ½, ¼), which the real one doesn't.", "A ferroelectric cell's permittivity is that of one frozen domain. So a dopant or strain that makes it more polar can lower it here, and yet raise it at room temperature, by bringing the Curie point nearer. No such permittivity has a check against measurements.", "A finer k-mesh moved a soft mode's force constant by up to 0.1 eV/Å² in rutile, anatase and SrTiO₃, which is about 3% of a permittivity of 100, and 30% of one of 1,000. Equivalent axes can differ by as much. Four cases were repeated whole on finer meshes, which moved their gaps by under 1%.", "In the first 63 repeats in Quantum ESPRESSO, with other potentials, PBEsol's 1/ε differed by a median 3%. Soft crystals differed more: KTaO₃'s permittivity was about 330 here and 2,500 there, and BaO's 109 and 75.", "The learned potential slightly favours polar forms. Of the first 135 cells that were searched again from another seed, two ended lower, by 1 and 4 meV per formula unit. "], "doubts": ["Some of these results are doubtful; see the notes after them."], "static_permittivity_normal_to_the_layers": {"r²SCAN+rVV10": 75.9, "LDA": 77.2}, "static_permittivity_along_a_b_c": {"r²SCAN+rVV10": [75.9, 85.9, 97.1], "LDA": [77.2, 88.5, 143]}, "mean_static_permittivity": {"r²SCAN+rVV10": 86.3, "LDA": 103}, "optical_permittivity_along_a_b_c": {"LDA": [6.66, 6.72, 7.54]}, "normal to the layers": {"static_permittivity's_numerical_range": {"r²SCAN+rVV10": [74.2, 77.8], "LDA": [75.3, 79.1]}, "permittivity_between_fields_of_±1_MV_per_cm": {"r²SCAN+rVV10": 75.9, "LDA": 77.7}, "polarisation_gained_in_each_field_uC_per_cm2": {"r²SCAN+rVV10": [6.64, 6.64], "LDA": [6.79, 6.79]}, "energy_stored_in_each_field_J_per_cm3": {"r²SCAN+rVV10": [3.3, 3.3], "LDA": [3.44, 3.44]}}, "its_share_of_the_ions'_permittivity": {"r²SCAN+rVV10": [0.26, 0.41, 0.22], "LDA": [0.26, 0.4, 0.34]}, "gap_eV": {"r²SCAN+rVV10": 2.51, "LDA": 2.09, "HSE06": 3.69, "dielectric-dependent hybrid": 3.46}, "dielectric-dependent_hybrid's_share_of_exact_exchange": 0.146, "space_group": {"r²SCAN+rVV10": "P2, with a polar distortion", "PBEsol": "P2, with a polar distortion", "LDA": "P2, with a polar distortion"}, "a_b_c_A": {"r²SCAN+rVV10": [4.654, 4.643, 3.052], "LDA": [4.619, 4.608, 3.016]}, "angles_deg": {"r²SCAN+rVV10": [90.0, 90.0, 90.4], "LDA": [90.0, 90.0, 90.3]}, "volume_per_formula_unit_A3": {"r²SCAN+rVV10": 32.97, "LDA": 32.1}, "mean_polar_shift_of_Ti_along_a_b_c_A": {"r²SCAN+rVV10": [0.0, 0.0, 0.127], "LDA": [0.0, 0.0, 0.103]}, "polarisation_of_the_ions'_shifts_by_formal_charges_uC_per_cm2": {"r²SCAN+rVV10": 18.8, "LDA": 15.4}, "what_explains_them_in_r²SCAN+rVV10": {"by_element": {"Ti": {"mean_bond_A": 1.955, "shortest_bond_A": 1.874, "coordination": 5.7, "largest_shift_A": 0.16}, "Zr": {"mean_bond_A": 2.074, "shortest_bond_A": 2.054, "coordination": 6.0, "largest_shift_A": 0.01}, "O": {"largest_shift_A": 0.11}}, "framework's_bonds": {"ideal": 96, "lost": 0, "new": 0}, "valence_edge": {"over_the_mean_potential_at_the_oxygen_cores_eV": 122.64, "elements'_shares": {"O": 0.98}}, "conduction_edge": {"over_the_mean_potential_at_the_oxygen_cores_eV": 125.15, "elements'_shares": {"Ti": 0.92, "O": 0.05}}}, "changes": {"from": "rutile TiO₂, stress-free", "1000 over the mean static permittivity": {"r²SCAN+rVV10": 8.5, "LDA": 5.6, "methods_agree_on_the_sign": "yes"}, "the gap, in eV": {"r²SCAN+rVV10": 0.3, "LDA": 0.25, "HSE06": 0.29, "dielectric-dependent hybrid": 0.46, "methods_agree_on_the_sign": "yes"}}, "r²SCAN+rVV10_structure": {"cell_A": [[-0.015, 4.643, 6.104], [-0.015, 4.643, -6.104], [-9.307, 0.03, 0.0]], "fractional_positions": {"Ti": "0.1322 0.3678 0.7500; 0.3822 0.1178 0.7500; 0.6322 0.8678 0.7500; 0.8822 0.6178 0.7500; 0.0083 0.9921 0.5094; 0.2583 0.7421 0.5094; 0.5083 0.4921 0.5094; 0.7583 0.2421 0.5094; 0.0079 0.9917 0.9906; 0.2579 0.7417 0.9906; 0.5079 0.4917 0.9906; 0.7579 0.2417 0.9906", "Zr": "0.1228 0.3772 0.2500; 0.3728 0.1272 0.2500; 0.6228 0.8772 0.2500; 0.8728 0.6272 0.2500", "O": "0.0229 0.7790 0.8955; 0.0944 0.5996 0.6540; 0.2729 0.5290 0.8955; 0.1504 0.1556 0.8460; 0.3444 0.3496 0.6540; 0.5229 0.2790 0.8955; 0.5944 0.0996 0.6540; 0.7729 0.0290 0.8955; 0.2210 0.9771 0.6045; 0.4004 0.9056 0.8460; 0.4710 0.7271 0.6045; 0.6504 0.6556 0.8460; 0.8444 0.8496 0.6540; 0.7210 0.4771 0.6045; 0.9004 0.4056 0.8460; 0.9710 0.2271 0.6045; 0.0292 0.7841 0.4137; 0.1025 0.6076 0.1444; 0.2792 0.5341 0.4137; 0.1424 0.1475 0.3556; 0.3525 0.3576 0.1444; 0.5292 0.2841 0.4137; 0.6025 0.1076 0.1444; 0.7792 0.0341 0.4137; 0.2159 0.9708 0.0863; 0.3924 0.8975 0.3556; 0.4659 0.7208 0.0863; 0.6424 0.6475 0.3556; 0.8525 0.8576 0.1444; 0.7159 0.4708 0.0863; 0.8924 0.3975 0.3556; 0.9659 0.2208 0.0863"}}, "notes_on_the_results": {"doubts": ["In r²SCAN+rVV10, PBEsol and the LDA the cell is polar, so its permittivity may be a frozen ferroelectric's, and far from that at room temperature."]}, "run_times": ["a search with the learned potential PET-MAD (48 atoms): 265 s on 16 vCPUs (AMD EPYC).", "PBEsol relaxation in VASP, 4 runs (48 atoms): 341 to 1,362 s each on 32 vCPUs (AMD EPYC, Intel Xeon).", "PBEsol forces on displaced atoms in VASP, 4 runs (48 atoms): 1,373 to 2,415 s each on 32 vCPUs (AMD EPYC).", "r²SCAN+rVV10 relaxation in VASP, 2 runs (48 atoms): 1,489 to 2,848 s each on 32 vCPUs (AMD EPYC).", "PBEsol permittivity and Born charges by perturbation theory in VASP, 2 runs (48 atoms): 2,567 to 3,382 s each on 32 vCPUs (AMD EPYC).", "r²SCAN+rVV10 forces on displaced atoms in VASP, 6 runs (48 atoms): 757 to 1,528 s each on 32 vCPUs (AMD EPYC, Intel Xeon).", "r²SCAN+rVV10 relaxation under constant forces in VASP (48 atoms): 2,083 s on 32 vCPUs (Intel Xeon).", "r²SCAN+rVV10 levels on a fine mesh in VASP (48 atoms): 1,176 s on 32 vCPUs (AMD EPYC).", "PBEsol relaxation under constant forces in VASP (48 atoms): 581 s on 32 vCPUs (AMD EPYC).", "PBEsol levels on a fine mesh in VASP, 2 runs (48 atoms): 739 to 1,157 s each on 32 vCPUs (AMD EPYC).", "LDA relaxation in VASP (48 atoms): 791 s on 32 vCPUs (AMD EPYC).", "LDA forces on displaced atoms in VASP, 2 runs (48 atoms): 387 to 1,851 s each on 32 vCPUs (AMD EPYC, Intel Xeon).", "LDA permittivity and Born charges by perturbation theory in VASP (48 atoms): 2,895 s on 32 vCPUs (Intel Xeon).", "LDA relaxation under constant forces in VASP (48 atoms): 306 s on 32 vCPUs (Intel Xeon).", "LDA levels on a fine mesh in VASP (48 atoms): 825 s on 32 vCPUs (AMD EPYC).", "HSE06 single point in VASP (48 atoms): 1,956 s on 32 vCPUs (AMD EPYC).", "dielectric-dependent hybrid single point in VASP (48 atoms): 1,327 s on 32 vCPUs (Intel Xeon)."]}